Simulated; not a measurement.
{"formula": "Ba2SnGe3", "space_group": "Fmmm", "property": "Bader charges", "method": {"name": "r²SCAN, with Bader's analysis of the density", "program": "our DFT code", "known_error": "In our tests on over 100 crystals, our DFT code's and VASP's mean charges of an element differed by 0.01 e in the median, and by about 0.3 e at most, in perchlorates, where our DFT code's match a calculation with all the electrons."}, "notes": ["Sites are numbered by element in the order of the structure's list, and are given only where an element's atoms differ by 0.05 e or more.", "A Bader charge is not an oxidation state: in a salt it's usually smaller, and in an alloy it also counts how the atoms share the space.", "Our own script averages the atoms' charges, and gives any maximum of the density on a bond between two like atoms of a non-metal or metalloid to those atoms.", "Electrons between the atoms, as in an electride, count as an atom's unless the density has a maximum there.", "The values leave out spin–orbit coupling."], "structure": {"cell": {"a": 8.658, "b": 9.925, "c": 17.194}, "sites": [["Ba", "8f", 0.25, 0.25, 0.25], ["Ba", "8h", 0, 0.2478, 0], ["Sn", "8i", 0, 0, 0.1645], ["Ge", "8i", 0, 0, 0.3418], ["Ge", "16n", 0.2393, 0, 0.4254]], "relaxed_in": "r²SCAN", "starting_structure": "a calculated one from the Alexandria database"}, "values": {"mean_charges_e": {"Ba": 1.25, "Sn": -0.52, "Ge": -0.66}, "charges_of_unlike_sites_e": {"Ge1": -0.63, "Ge2": -0.68}, "mean_basin_volumes_Å3": {"Ba": 29.4, "Sn": 35.9, "Ge": 30.0}}, "ground_state": {"method": "r²SCAN", "program": "our DFT code", "energy_above_hull_meV_per_atom": 103, "magnetic_order": "none"}, "run_times": {"this_property": ["Our DFT code, r²SCAN single point with Bader charges (12 atoms, 256 k-points): 18 s on 16 vCPUs (AMD EPYC)."]}}